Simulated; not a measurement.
{"film": "TiSi2", "face": "C54-TiSi₂(131)", "precursor": "Ti(N(CH3)2)4", "co_reactants": ["SiH3N(CH3)2"], "about": "A calculated cycle of thermal atomic layer deposition (ALD), in growth on one face of the film itself, so it says nothing of nucleation on another material. Its values are calculated, and use a measurement only where they say so. The precursor and the process may never have been tried, and volatility wasn't calculated. * marks an adsorbed species, (g) a gas and (s) a solid. Formulas show which atoms are joined, and no multiple bonds.", "caveat": "In rev-vdW-DF2's tests of this slab with Cl, CO and an adatom, a finer k-mesh than the energies' moved an energy of adsorption by up to 0.01 eV (0.8%), a wider cell (where the site was the same) by 0.008 eV (0.5%), and more held layers by 0.01 eV (0.7%), where the percentages are of those energies' mean size. By rev-vdW-DF2's static energies this ending would take up more Si even at the film's Si-poor limit, so a lone fragment here binds to a face that would probably be partly covered. The film is taken to be this form of the crystal, though it may grow in another, or be amorphous.", "series": ["Thermal ALD on C54-TiSi₂(131) with SiH3N(CH3)2, in which the metal's precursor changes", "Thermal ALD on C54-TiSi₂(131) from Ti(N(CH3)2)4, in which the co-reactant changes", "Thermal ALD from Ti(N(CH3)2)4 and SiH3N(CH3)2, in which the film or its face changes"], "conditions": "Ti(N(CH3)2)4 at 10 Pa for 2 s, then SiH3N(CH3)2 at 100 Pa for 10 s, each followed by 5 s in vacuum.", "method": {"slab": "The slab was cut from the crystal at rev-vdW-DF2's lattice (a = 4.805, b = 8.267, c = 8.541 Å), and is 7.5 Å thick, with its lowest 50% of atoms held and Si and Ti outermost. In rev-vdW-DF2 its surface energy is 10% above that of the lowest face that was tried, (111), at chemical potentials midway between those of the film's equilibria with its two neighbouring solids.", "dft": "Plane-wave PAW DFT in our DFT code. Each adsorbed fragment and each step was calculated alone on a slab about 11 to 14 Å wide. Learned potentials proposed poses and paths, and rev-vdW-DF2 gave the structures and the adsorbates' harmonic vibrations. r²SCAN+rVV10, optB88-vdW and RPBE are single points on those. optB88-vdW is close kin to rev-vdW-DF2, so their agreement shows little. RPBE has no dispersion, and can leave a molecule unbound on those structures, which acts as a false barrier to its landing, so its kinetics means little for bulky precursors.", "network": "The steps were listed by rule: the loss of each ligand, the scissions of small fragments, chosen transfers of H and of ligands, and the ways to volatile products. A step outside that list may be faster. A metal complex or silane that any of our cycles doses is taken only in the pose in which it lands, even where a step makes it on the face. Some have a form that is lower by 0.2 to about 2 eV, so such a step can be far too slow. A larger ligand breaks down only by the one or two routes that a rough search with the learned potential PET-MAD found easiest, and takes H in one order. That choice matters: for one Ru precursor, adding other cycles' carbon fragments cut the growth 7 to 600 times, and the precursor's own deposition thousands of times.", "rates": "Harmonic transition-state theory, on the adsorbates' own modes less a saddle's lowest, with those under 50 cm⁻¹ raised to that, and ideal gases with their full entropy. There's no tunnelling, and equivalent paths count once. Diffusion and a molecule's landing in its adsorbed state are assumed to have no barrier. An atom joins or leaves a solid, with no barrier, as a bare adatom. On a flat face a lone one usually lies well above the solid, so the last ligand may leave more easily at a real step or island. A metal atom can also do so with one of the face's O, as at a kink, and in a further run with one halogen. Either can give etching, which may or may not be real. Where DFT's layers of a compound film's own elements, or of Al or Zn, gather into islands, atoms also pass straight between those and the solids, which can speed etching as well as growth, though a step's values are a lone adatom's. Other atoms first have to leave theirs.", "simulation": "Our own mean-field rate equations, with 15 sites a nm² and nothing fitted to measurements, ran from the clean face for up to 100 cycles. Residues can go on building up for thousands, so even a growth that isn't marked as still changing may later fall, or stop. By-products never return, one with a metal, Si or B but no C or H leaves no faster than its vapour pressure in that functional allows (where it isn't also a reactant, and the calculated solids and 100 Pa of O2 can make it up; RPBE's is often many powers of ten above the others', and can give false etching), and the face keeps its structure. In a cycle, residues stay on top and block the face, and a solid that their chemical potentials favour is only noted. The precursor was also run by itself, on the steps that all its cycles on this face share, and once more with its metal's carbides, nitrides, oxides and phosphides free to grow and one atomic layer of the film within reach. Any carbon of its own can also become graphite, with no barrier, in a third such run, and in no other. In those three its own O, and its N except on a nitride, are crowded as its other fragments are. No other solid has a surface of its own, so the model can miss the growth of an oxide that ends a real window. The cycles ended sooner only where they repeated exactly, or were very slow to integrate. Any others are marked as still changing if their deposit varied by over 5% plus 0.005 atoms a nm² in the last 30, unless they swing. A swing's mean can depend on the time steps. The metal and each calculated compound of the film's two elements can grow, with no barrier to nucleation or to mixing, though a bare metal atom reaches a compound only through its pure solid, and one atomic layer of the earlier film can react in each cycle, or in the whole of a reactant's run by itself. Many windows rest on that depth. Si or B that nothing takes up stays adsorbed, so its dose limits itself by assumption. Bare foreign adatoms that are under 1e-20 a site name no solid, unless the face also holds islands of them, or bare carbon chains.", "crowding": "A fragment's binding weakens as in DFT's layers of it, or of one with the same two or more atoms other than H, and steeply beyond the densest, which a small cell can make too sharp for a large ligand. Any other, and NH3, is raised by the layer's spreading pressure times its van der Waals footprint, and if it's volatile by at most its binding. Any attraction in DFT's layers is left out, unless single atoms gather into islands. A gas with a calculated vapour pressure counts as volatile above 1e-4 Pa, a sharp switch that can itself start or stop the growth. Only this cycle's own layers lend their curves, so another cycle on this face may crowd the same fragment differently. A molecule that may lie on top of the layer takes almost no room, so one that evaporates slowly can pile up past a layer. A metal complex's saddle is raised as its reactants are, and any other by the mean of its two sides. There are no hydrogen bonds between unlike species, so NH3 and H2O are hindered too much. In 5678 of our rev-vdW-DF2 calculations of a fragment or a saddle in a layer of another, made after this rule was chosen, the mean rise was 0.52 eV, and 0.80 eV by this rule, whose mean error was 0.50 eV (77% of the rises' mean size). 40% of those layers were of O, CO, Cl or F, and 75% on pure metals. A full layer can jam, since a step's products need their whole size in it, which can give a false lack of growth. Growth can be very sensitive to those sizes: making one residue 7% smaller cut one cycle's a hundredfold, and giving fragments that differ only in H their own sizes, in place of one, moved some onsets by over 200 K, in several functionals alike. The model also assumes that H crowds only H, that bare metal atoms crowd only each other, that a co-reactant's own O, N, halogen, Si, B, Al or Zn species crowd only each other (but for O beside a halide or oxide precursor), and that all the rest crowd each other. In DFT's layers those groups do crowd each other. The assumption stands in for a real layer's defects and for reactions on top of it, so the groups' amounts can add up to more than a real face holds. One further run has a single group. Where a layer was calculated in two cells, and its lone fragment binds more strongly in the wider one than in the narrower, that gain is left out, as is any smaller repulsion."}, "checks_against_measurements": ["This model missed our pass mark against published processes (70% of each outcome right, and temperatures within 50 K, better than guessing their median and 75% in order). So did an earlier version, whose cases guided its changes. It ran at its own doses, on flat faces, and is fitted to no case, but wasn't built blind to any. Growth counted, self-limited or not, at any temperature that the paper tried, unless one foreign solid stayed favoured. The figures are rev-vdW-DF2's. Its new cases are too few for a pass. Of 6 processes that grew the metal, it grew it in 3, but all of those are just old cases with one more dose. In 6 that grew an oxide or a nitride, it grew no metal, but nothing else either. For 7 precursors, its temperatures of decomposition were a mean 219 K from the published ones (42% of the absolute temperature; +162 K with its sign), or 120 K (23%; +40 K) if their carbon can become graphite, against 85 K for guessing their median. Many of the published ones are only upper bounds, and one is disputed. On the old cases, which are no test of the changes, it grew the metal in 19 of the 24 that did (RPBE in 4, and rev-vdW-DF2 in 2 if every adsorbate crowds every other), and wrongly in 3 of the 11 that didn't. It was off by 78 K (16%; +58 K) in 18 lowest reported temperatures of growth, against 47 K for guessing, and by 267 K (50%; +255 K) in 8 of decomposition, or 126 K (24%; +37 K) with graphite, against 86 K. Temperatures outside 50 to 650 °C count as those ends, and without graphite 9 of the 15 precursors didn't decompose below 650 °C. Most of the processes that grew the metal burn the ligands of Ru, Rh or Ir, and none confirms the model's growth from a chloride, or of a silicide or an aluminide.", "The model also missed our pass mark on published processes for Co, Cu, Ni, Pt, W and four nitrides, with no silicide or aluminide among them. They were listed beforehand, but the model was then changed after runs on closely related cycles, and a few weren't calculated. In rev-vdW-DF2 it grew the metal in 13 of 15 that did (7 if every adsorbate crowds every other, and 4 in RPBE), though two of those were only a Cu precursor's own decomposition. The count stayed at 13 until more of nitrogen's steps were added, which made it 14, but that came after these results had been seen, so the gain is no test. It grew the metal in just 2 of 12 more that had been set aside as poorer tests. It grew a conducting nitride in 2 of 10 that did, and only from 450 °C. Of 28 that gave an oxide, another nitride or nothing, it wrongly grew the conductor in 11 (4 with that crowding), and nothing in 14. With O₂ or O₃ as the only co-reactant, all 12 processes of Co, Cu, Ni and W really gave oxides, but it gave the metal in 7. It was off by a mean 122 K (23% of the absolute temperature; +89 K with its sign) in 11 lowest reported temperatures of growth, most of all on the nitrides, against 79 K for guessing their median. In 11 temperatures of decomposition, many only bounds and none on Cu or Ni, it was off by 264 K (51%; +264 K), or 135 K (26%; +84 K) with graphite, against 66 K. Those figures count as 650 °C the 2 that didn't grow below that, and the 7 that didn't decompose (1 with graphite).", "Against the tabulated enthalpies of 26 whole reactions of 12 precursors (halides, carbonyls and RuO₄), for each molecule of precursor, the mean absolute error was 1.57 eV (47% of the mean size) in rev-vdW-DF2, 1.59 (47%) in r²SCAN+rVV10, 1.94 (57%) in optB88-vdW and 1.76 (52%) in RPBE. Every one was too far uphill in every method, so the methods' spread doesn't show this error. VASP repeated three of them in all but RPBE, and was a further 0.05 to 0.36 eV uphill (2% to 13% of the error). In rev-vdW-DF2, 93 differences between them of over 0.3 eV (5.1 on average) were 15% off, and 95% had the right sign. So rev-vdW-DF2 missed our pass mark (0.5 eV and 15%). For 3 that burn two precursors' ligands, the mean absolute error was 5.53 eV (8.9% of the mean size) in rev-vdW-DF2, 4.46 (7.1%) in r²SCAN+rVV10, 5.67 (9.1%) in optB88-vdW and 4.88 (7.8%) in RPBE. So rev-vdW-DF2 missed our pass mark (the same).", "Against 15 barriers of small molecules on Ru, Rh, Ir and NiAl, derived from measurements (three are those of functionals that match molecular beams, one of them RPBE), the mean absolute error was 0.41 eV (46% of the mean size) in rev-vdW-DF2, 0.50 (55%) in r²SCAN+rVV10, 0.35 (39%) in optB88-vdW and 0.16 (18%) in RPBE. On average rev-vdW-DF2 put the 7 from the gas 0.56 eV (77%) too low, the 5 splittings on the surface 0.29 eV (31%) too low and the 3 recombinations 0.28 eV (22%) too high. In rev-vdW-DF2, 29 differences between them of over 0.2 eV (0.87 on average) were 58% off, and 86% had the right sign. So rev-vdW-DF2 missed our pass mark (0.2 eV and 25%, with differences under 50% off and 85% right in sign). RPBE met it. Trends between faces are barely tested. No measured case had a halogen, a precursor or a large ligand, or was on Mo or a silicide.", "Against 9 binding energies of H, O and small molecules on Ru, Rh and Ir, derived from measurements, the mean absolute error was 0.33 eV (29% of the mean size) in rev-vdW-DF2, 0.49 (43%) in r²SCAN+rVV10, 0.33 (29%) in optB88-vdW and 0.29 (25%) in RPBE. In rev-vdW-DF2, all of them were too strong. RPBE's error is mostly that of NH₃ and two alkanes, which it binds too weakly or not at all. In rev-vdW-DF2, 7 differences between them of over 0.2 eV (0.61 on average) were 25% off, and 100% had the right sign. So rev-vdW-DF2 missed our pass mark (0.2 eV and 25%, with differences under 50% off and 85% right in sign). Trends between faces are barely tested. No measured case had a halogen, a precursor or a large ligand, or was on Mo or a compound."], "this_network": {"fragments": 57, "steps": {"with a saddle": 89, "with no saddle on their lowest proposed path": 2, "with an estimated top": 1}, "layers": 16}, "how_steps_are_given": "Each functional's list is the reaction energy and the barrier (electronic, in eV), and log10 of the rate constant per second at 200, 300 and 400 °C. All are for the bare face, and count from reactants that lie apart, so crowding changes them. A rate is the constant times each reactant's coverage, and a landing's is for one site at its dose's pressure. The bonds and the prefactor are rev-vdW-DF2's, and the prefactor goes with the electronic barrier at 300 °C. The lists of fastest steps rank only scissions, chosen transfers and desorption, and not additions or most other reverse steps, which may be faster.", "cycle": {"simulation": "rev-vdW-DF2's at 400 °C", "outcome": "no growth of TiSi2, with solid Si3N4 favoured", "route": "A closed route for one unit of film, which doesn't run at any useful rate. It's pieced together from the commonest steps in any of that simulation's cycles, with a preference for taking up a co-reactant and for ordinary by-products.", "net": {"reaction": "Ti(N(CH3)2)4(g) + 2 SiH3N(CH3)2(g) → TiSi2(s) + 4 HN(CH3)2(g) + 2 CH3NCH2(g) + 2 H2(g)", "electronic energy, and free energy at 200, 300 and 400 °C with each gas at 1 bar, in eV": {"rev-vdW-DF2": [2.65, -0.57, -1.21, -1.86], "r²SCAN+rVV10": [3.01, -0.21, -0.85, -1.5], "optB88-vdW": [3.31, 0.09, -0.55, -1.2], "RPBE": [1.85, -1.37, -2.02, -2.66]}, "agreement": "The functionals agree on the sign at 300 °C, where they differ by up to 1.47 eV, or 127% of its mean size.", "by_other_methods": {"about": "Enthalpy at 298 K, partly from measurement. The gases and the solid's free atoms are in each method, in Gaussians, with rev-vdW-DF2's vibrations. The atoms condense by their elements' measured enthalpies of sublimation (CRC Handbook, 2000), and a compound forms from its elements in rev-vdW-DF2. It has no spin–orbit coupling, whose lowering of a heavy atom would put deposition further downhill. No rate or simulation uses it. Against the tabulated enthalpies of 12 reductions of gaseous halides and oxides by H₂, the mean absolute error was 0.46 eV (20% of the mean size) in ωB97M-V, 0.55 (23%) in ωB97M(2) and 0.35 (15%) in CCSD(T). So ωB97M-V missed our pass mark (0.5 eV and 15%). On the 26 reactions by which the slabs' methods were checked, the mean absolute error was 0.72 eV (21% of the mean size) in ωB97M-V, 0.85 (25%) in ωB97M(2) and 0.32 (9.4%) in CCSD(T). On the 3 that burn ligands, the mean absolute error was 1.68 eV (2.7% of the mean size) in ωB97M-V, 1.68 (2.7%) in ωB97M(2) and 0.32 (2.1%) in CCSD(T) (on the 1 that gave a value). No scored case had Rh or Ir.", "enthalpy_at_25_°C_eV": {"CCSD(T)": 2.38, "ωB97M-V": 1.87, "ωB97M(2)": 2.25}}}, "doses": [{"dose": "Ti(N(CH3)2)4", "sum": "Ti(N(CH3)2)4(g) + 2 Si* → TiSi2(s) + 2 HN(CH3)2(g) + 2 CH3NCH2(g)", "steps": [{"step": "Ti(N(CH3)2)4(g) → Ti(N(CH3)2)4*", "rev-vdW-DF2": [-2.84, 0.0, 3.7, 3.7, 3.7], "r²SCAN+rVV10": [-3.1, 0.0, 3.7, 3.7, 3.7], "optB88-vdW": [-2.9, 0.0, 3.7, 3.7, 3.7], "RPBE": [0.13, 0.13, -10.2, -9.7, -9.3]}, {"step": "Ti(N(CH3)2)4* → Ti(N(CH3)2)3* + N(CH3)2*", "note": "Its lowest proposed path had no saddle. Any further barrier is the height of a pose on that path over the lowest one.", "rev-vdW-DF2": [-1.56, 0.12, 12.7, 12.9, 13.1], "r²SCAN+rVV10": [-1.53, 0.2, 11.9, 12.3, 12.6], "optB88-vdW": [-1.58, 0.03, 13.0, 13.1, 13.1], "RPBE": [-2.05, 0.0, 13.0, 13.1, 13.1], "log10_prefactor": 14.0}, {"step": "Ti(N(CH3)2)3* → Ti(N(CH3)2)2* + N(CH3)2*", "rev-vdW-DF2": [-0.16, 1.09, 0.9, 3.0, 4.4], "r²SCAN+rVV10": [-0.09, 1.2, -0.2, 2.0, 3.6], "optB88-vdW": [-0.15, 1.05, 1.4, 3.4, 4.7], "RPBE": [-0.3, 1.05, 1.3, 3.3, 4.7], "bonds_at_the_saddle": "Ti–N 2.89 Å", "log10_prefactor": 12.5}, {"step": "Ti(N(CH3)2)2* → Ti(CH3NCH2)(N(CH3)2)* + H*", "rev-vdW-DF2": [0.17, 0.48, 8.2, 8.8, 9.3], "r²SCAN+rVV10": [0.2, 0.53, 7.6, 8.3, 8.9], "optB88-vdW": [0.17, 0.55, 7.4, 8.2, 8.8], "RPBE": [0.21, 0.66, 6.2, 7.2, 7.9], "bonds_at_the_saddle": "C–H 1.77 Å", "log10_prefactor": 13.0}, {"step": "Ti(CH3NCH2)(N(CH3)2)* → Ti(N(CH3)2)* + CH3NCH2*", "rev-vdW-DF2": [0.89, 1.59, -4.1, -1.2, 0.8], "r²SCAN+rVV10": [0.96, 1.82, -6.5, -3.2, -0.9], "optB88-vdW": [0.96, 1.65, -4.8, -1.8, 0.3], "RPBE": [1.04, 1.82, -6.5, -3.2, -0.9], "bonds_at_the_saddle": "Ti–N 2.77 Å", "log10_prefactor": 12.8}, {"step": "Ti(N(CH3)2)* → Ti(CH3NCH2)* + H*", "rev-vdW-DF2": [0.27, 0.58, 7.7, 8.6, 9.2], "r²SCAN+rVV10": [0.29, 0.6, 7.5, 8.4, 9.0], "optB88-vdW": [0.28, 0.64, 7.1, 8.0, 8.7], "RPBE": [0.26, 0.63, 7.2, 8.1, 8.8], "bonds_at_the_saddle": "C–H 1.53 Å", "log10_prefactor": 13.7}, {"step": "Ti(CH3NCH2)* → Ti* + CH3NCH2*", "note": "Its lowest proposed path had no saddle. Any further barrier is the height of a pose on that path over the lowest one.", "rev-vdW-DF2": [0.35, 0.7, 5.8, 7.1, 8.1], "r²SCAN+rVV10": [0.35, 0.72, 5.6, 7.0, 8.0], "optB88-vdW": [0.38, 0.69, 5.8, 7.2, 8.2], "RPBE": [0.56, 0.78, 5.0, 6.5, 7.5], "log10_prefactor": 13.3}, {"step": "N(CH3)2* + H* → HN(CH3)2*", "times": "2", "rev-vdW-DF2": [-0.23, 0.68, 5.4, 6.7, 7.6], "r²SCAN+rVV10": [-0.36, 0.65, 5.7, 6.9, 7.8], "optB88-vdW": [-0.22, 0.72, 5.0, 6.3, 7.3], "RPBE": [-0.32, 0.67, 5.5, 6.7, 7.6], "bonds_at_the_saddle": "N–H 1.51 Å", "log10_prefactor": 12.6}, {"step": "HN(CH3)2* → HN(CH3)2(g)", "times": "2", "rev-vdW-DF2": [1.69, 1.69, -0.4, 2.5, 4.5], "r²SCAN+rVV10": [1.8, 1.8, -1.6, 1.5, 3.7], "optB88-vdW": [1.75, 1.75, -1.0, 2.0, 4.1], "RPBE": [0.93, 0.93, 7.6, 9.1, 10.2], "log10_prefactor": 17.3}, {"step": "CH3NCH2* → CH3NCH2(g)", "times": "2", "rev-vdW-DF2": [2.22, 2.22, -4.5, -0.5, 2.2], "r²SCAN+rVV10": [2.39, 2.39, -6.3, -2.0, 0.9], "optB88-vdW": [2.22, 2.22, -4.5, -0.5, 2.2], "RPBE": [1.25, 1.25, 5.9, 8.0, 9.5], "log10_prefactor": 19.0}, {"step": "Ti* → Ti(s)", "reaction_energy_eV": {"rev-vdW-DF2": -0.28, "r²SCAN+rVV10": -0.21, "optB88-vdW": -0.27, "RPBE": -0.27}}, {"step": "1/2 Ti(s) + Si* → 1/2 TiSi2(s)", "times": "2", "reaction_energy_eV": {"rev-vdW-DF2": -0.21, "r²SCAN+rVV10": -0.22, "optB88-vdW": -0.13, "RPBE": -0.18}}]}, {"dose": "SiH3N(CH3)2", "sum": "2 SiH3N(CH3)2(g) → 2 HN(CH3)2(g) + 2 H2(g) + 2 Si*", "steps": [{"step": "SiH3N(CH3)2(g) → SiH3N(CH3)2*", "times": "2", "rev-vdW-DF2": [-1.84, 0.0, 5.0, 4.9, 4.9], "r²SCAN+rVV10": [-1.94, 0.0, 5.0, 4.9, 4.9], "optB88-vdW": [-1.78, 0.0, 5.0, 4.9, 4.9], "RPBE": [-0.63, 0.0, 5.0, 4.9, 4.2]}, {"step": "SiH3N(CH3)2* → SiH2N(CH3)2* + H*", "times": "2", "rev-vdW-DF2": [-0.66, 0.0, 13.0, 13.1, 13.1], "r²SCAN+rVV10": [-0.73, 0.01, 13.0, 13.1, 13.1], "optB88-vdW": [-0.63, 0.01, 13.0, 13.1, 13.1], "RPBE": [-0.65, 0.0, 13.0, 13.1, 13.1], "bonds_at_the_saddle": "Si–H 1.87 Å", "log10_prefactor": 13.1}, {"step": "SiH2N(CH3)2* → N(CH3)2* + SiH2*", "times": "2", "rev-vdW-DF2": [0.05, 0.29, 10.5, 11.0, 11.3], "r²SCAN+rVV10": [0.09, 0.33, 10.0, 10.6, 11.0], "optB88-vdW": [0.03, 0.3, 10.4, 10.9, 11.3], "RPBE": [-0.1, 0.25, 10.9, 11.3, 11.6], "bonds_at_the_saddle": "N–Si 2.43 Å", "log10_prefactor": 13.5}, {"step": "SiH2* → SiH* + H*", "times": "2", "rev-vdW-DF2": [0.02, 0.31, 10.5, 11.0, 11.4], "r²SCAN+rVV10": [0.13, 0.35, 10.1, 10.7, 11.1], "optB88-vdW": [0.03, 0.34, 10.2, 10.7, 11.2], "RPBE": [0.09, 0.32, 10.4, 10.9, 11.3], "bonds_at_the_saddle": "Si–H 2.15 Å", "log10_prefactor": 13.7}, {"step": "SiH* → Si* + H*", "times": "2", "rev-vdW-DF2": [-0.06, 0.19, 11.5, 11.9, 12.1], "r²SCAN+rVV10": [-0.04, 0.22, 11.2, 11.6, 11.8], "optB88-vdW": [-0.04, 0.22, 11.2, 11.6, 11.8], "RPBE": [-0.04, 0.19, 11.6, 11.9, 12.1], "bonds_at_the_saddle": "Si–H 1.98 Å", "log10_prefactor": 13.5}, {"step": "N(CH3)2* + H* → HN(CH3)2*", "times": "2", "values": "as above"}, {"step": "HN(CH3)2* → HN(CH3)2(g)", "times": "2", "values": "as above"}, {"step": "2 H* → H2*", "times": "2", "rev-vdW-DF2": [0.09, 0.53, 7.7, 8.7, 9.4], "r²SCAN+rVV10": [0.08, 0.51, 8.0, 8.9, 9.5], "optB88-vdW": [0.07, 0.58, 7.2, 8.2, 9.0], "RPBE": [0.02, 0.5, 8.0, 8.9, 9.6], "bonds_at_the_saddle": "H–H 1.12 Å", "log10_prefactor": 13.3}, {"step": "H2* → H2(g)", "times": "2", "rev-vdW-DF2": [0.39, 0.39, 10.4, 10.9, 11.3], "r²SCAN+rVV10": [0.43, 0.43, 9.9, 10.5, 11.0], "optB88-vdW": [0.38, 0.38, 10.4, 11.0, 11.3], "RPBE": [0.17, 0.17, 12.7, 12.8, 12.9], "log10_prefactor": 14.3}]}]}, "competing_reactions": {"fastest_steps_of_each_reactant_and_ligand": {"Ti(N(CH3)2)4*": [{"step": "Ti(N(CH3)2)4* → Ti(N(CH3)2)3* + N(CH3)2*", "values": "as above"}, {"step": "Ti(N(CH3)2)4* + H* → Ti(N(CH3)2)3* + HN(CH3)2*", "note": "Its top isn't a converged saddle, but is held where a learned potential's was.", "rev-vdW-DF2": [-1.8, 0.84, 6.1, 7.7, 8.8], "r²SCAN+rVV10": [-1.89, 0.93, 5.2, 6.9, 8.1], "optB88-vdW": [-1.79, 0.81, 6.5, 8.0, 9.0], "RPBE": [-2.37, 0.42, 10.7, 11.4, 12.0], "log10_prefactor": 15.1}, {"step": "Ti(N(CH3)2)4* → Ti(CH3NCH2)(N(CH3)2)3* + H*", "rev-vdW-DF2": [-0.34, 0.91, 5.1, 6.5, 7.5], "r²SCAN+rVV10": [-0.29, 1.0, 4.1, 5.7, 6.8], "optB88-vdW": [-0.29, 0.99, 4.2, 5.8, 6.9], "RPBE": [-0.21, 1.08, 3.4, 5.1, 6.3], "bonds_at_the_saddle": "C–H 1.65 Å", "log10_prefactor": 14.5}, {"step": "Ti(N(CH3)2)4* → Ti(N(CH3)2)4(g)", "rev-vdW-DF2": [2.84, 2.84, -4.7, 0.3, 3.8], "r²SCAN+rVV10": [3.1, 3.1, -7.5, -2.0, 1.9], "optB88-vdW": [2.9, 2.9, -5.3, -0.2, 3.4], "RPBE": [-0.13, 0.0, 13.0, 13.1, 13.1], "log10_prefactor": 25.3}], "SiH3N(CH3)2*": [{"step": "SiH3N(CH3)2* → SiH2N(CH3)2* + H*", "values": "as above"}, {"step": "SiH3N(CH3)2* → N(CH3)2* + SiH3*", "rev-vdW-DF2": [-0.54, 0.11, 11.7, 11.9, 12.1], "r²SCAN+rVV10": [-0.56, 0.13, 11.5, 11.7, 11.9], "optB88-vdW": [-0.54, 0.06, 12.3, 12.4, 12.5], "RPBE": [-0.73, 0.08, 12.0, 12.2, 12.3], "bonds_at_the_saddle": "N–Si 2.18 Å", "log10_prefactor": 12.9}, {"step": "SiH3N(CH3)2* → SiH3N(CH3)2(g)", "rev-vdW-DF2": [1.84, 1.84, -0.9, 2.4, 4.7], "r²SCAN+rVV10": [1.94, 1.94, -2.0, 1.5, 4.0], "optB88-vdW": [1.78, 1.78, -0.2, 3.0, 5.2], "RPBE": [0.63, 0.63, 12.0, 13.1, 13.1], "log10_prefactor": 18.6}], "N(CH3)2*": [{"step": "N(CH3)2* → CH3NCH2* + H*", "rev-vdW-DF2": [-0.03, 1.08, 1.3, 3.1, 4.3], "r²SCAN+rVV10": [-0.08, 1.05, 1.7, 3.4, 4.6], "optB88-vdW": [0.04, 1.2, 0.1, 2.1, 3.4], "RPBE": [0.3, 1.47, -2.8, -0.4, 1.4], "bonds_at_the_saddle": "C–H 1.64 Å", "log10_prefactor": 12.6}]}, "the_precursor_alone": {"about": "One dose and purge of the precursor on the clean face at 400 °C, in rev-vdW-DF2's simulation.", "gases_given_off_less_taken_up_per_nm2": {"H2(g)": 30, "HCN(g)": 11, "Ti(N(CH3)2)4(g)": -3.2, "HN(CH3)2(g)": 0.52, "CH3NCH2(g)": 0.22}, "left_on_each_nm2": {"C2*": 6.3, "Si*": 2.5, "N*": 0.75, "SiN(CH3)2*": 0.23}, "one_of_its_routes": "2/3 TiSi2(s) + Ti(N(CH3)2)4(g) → 1/3 Ti5Si4(s) + 4 HCN(g) + 10 H2(g) + 2 C2*", "steps": [{"step": "Ti(N(CH3)2)4(g) → Ti(N(CH3)2)4*", "values": "as above"}, {"step": "Ti(N(CH3)2)4* → Ti(N(CH3)2)3* + N(CH3)2*", "values": "as above"}, {"step": "Ti(N(CH3)2)3* → Ti(N(CH3)2)2* + N(CH3)2*", "values": "as above"}, {"step": "Ti(N(CH3)2)2* → Ti(CH3NCH2)(N(CH3)2)* + H*", "values": "as above"}, {"step": "Ti(CH3NCH2)(N(CH3)2)* → Ti(N(CH3)2)* + CH3NCH2*", "values": "as above"}, {"step": "Ti(N(CH3)2)* → Ti(CH3NCH2)* + H*", "values": "as above"}, {"step": "Ti(CH3NCH2)* → Ti* + CH3NCH2*", "values": "as above"}, {"step": "N(CH3)2* → CH3NCH2* + H*", "times": "2", "values": "as above"}, {"step": "CH3NCH2* → CH3NCH* + H*", "times": "4", "rev-vdW-DF2": [0.11, 0.6, 8.6, 9.5, 10.1], "r²SCAN+rVV10": [0.14, 0.67, 7.8, 8.9, 9.6], "optB88-vdW": [0.14, 0.66, 8.0, 9.0, 9.7], "RPBE": [0.22, 0.7, 7.5, 8.5, 9.3], "bonds_at_the_saddle": "C–H 1.68 Å", "log10_prefactor": 14.7}, {"step": "CH3NCH* → CH3NC* + H*", "times": "4", "rev-vdW-DF2": [0.45, 0.75, 7.5, 8.7, 9.5], "r²SCAN+rVV10": [0.56, 0.85, 6.4, 7.8, 8.7], "optB88-vdW": [0.44, 0.8, 7.0, 8.3, 9.2], "RPBE": [0.41, 0.71, 7.9, 9.0, 9.8], "bonds_at_the_saddle": "C–H 1.67 Å", "log10_prefactor": 15.3}, {"step": "CH3NC* → CH2NC* + H*", "times": "4", "rev-vdW-DF2": [0.5, 0.84, 4.7, 6.0, 6.9], "r²SCAN+rVV10": [0.54, 0.87, 4.4, 5.7, 6.7], "optB88-vdW": [0.49, 0.9, 4.1, 5.5, 6.5], "RPBE": [0.56, 1.02, 2.7, 4.4, 5.5], "bonds_at_the_saddle": "C–H 1.74 Å", "log10_prefactor": 13.4}, {"step": "CH2NC* → CN* + CH2*", "times": "4", "rev-vdW-DF2": [-0.79, 0.99, 2.7, 4.4, 5.7], "r²SCAN+rVV10": [-0.95, 1.01, 2.5, 4.3, 5.5], "optB88-vdW": [-0.74, 1.0, 2.6, 4.3, 5.6], "RPBE": [-0.48, 1.2, 0.5, 2.6, 4.1], "bonds_at_the_saddle": "N–C 2.00 Å", "log10_prefactor": 13.1}, {"step": "CH2* → CH* + H*", "times": "4", "rev-vdW-DF2": [0.16, 0.8, 5.6, 7.0, 7.9], "r²SCAN+rVV10": [0.13, 0.88, 4.8, 6.2, 7.3], "optB88-vdW": [0.1, 0.83, 5.3, 6.7, 7.6], "RPBE": [0.25, 0.82, 5.4, 6.7, 7.7], "bonds_at_the_saddle": "C–H 1.66 Å", "log10_prefactor": 13.9}, {"step": "CH* → C* + H*", "times": "4", "rev-vdW-DF2": [0.74, 1.53, -1.9, 0.7, 2.6], "r²SCAN+rVV10": [0.84, 1.72, -4.0, -1.0, 1.1], "optB88-vdW": [0.7, 1.61, -2.8, 0.0, 2.0], "RPBE": [0.85, 1.56, -2.3, 0.4, 2.3], "bonds_at_the_saddle": "C–H 1.71 Å", "log10_prefactor": 14.2}, {"step": "CN* + H* → HCN*", "times": "4", "rev-vdW-DF2": [-0.13, 0.58, 7.3, 8.4, 9.2], "r²SCAN+rVV10": [-0.14, 0.62, 6.9, 8.1, 8.9], "optB88-vdW": [-0.24, 0.59, 7.3, 8.4, 9.2], "RPBE": [-0.23, 0.44, 8.8, 9.6, 10.2], "bonds_at_the_saddle": "C–H 1.54 Å", "log10_prefactor": 13.5}, {"step": "HCN* → HCN(g)", "times": "4", "rev-vdW-DF2": [2.09, 2.09, -4.6, -0.8, 1.8], "r²SCAN+rVV10": [2.2, 2.2, -5.7, -1.8, 1.0], "optB88-vdW": [2.12, 2.12, -4.9, -1.0, 1.6], "RPBE": [1.32, 1.32, 3.7, 6.0, 7.6], "log10_prefactor": 17.6}, {"step": "2 C* → C2*", "times": "2", "rev-vdW-DF2": [-0.7, 0.98, 2.5, 4.3, 5.5], "r²SCAN+rVV10": [-0.61, 1.2, 0.1, 2.3, 3.9], "optB88-vdW": [-0.44, 1.04, 1.8, 3.7, 5.0], "RPBE": [-0.84, 0.9, 3.3, 5.0, 6.1], "bonds_at_the_saddle": "C–C 2.20 Å", "log10_prefactor": 12.9}, {"step": "2 H* → H2*", "times": "10", "values": "as above"}, {"step": "H2* → H2(g)", "times": "10", "values": "as above"}, {"step": "Ti* → Ti(s)", "values": "as above"}, {"step": "5/6 TiSi2(s) → 1/6 Ti5Si4(s) + Si*", "times": "2", "reaction_energy_eV": {"rev-vdW-DF2": -0.44, "r²SCAN+rVV10": -0.5, "optB88-vdW": -0.53, "RPBE": -0.46}}, {"step": "1/2 Ti(s) + Si* → 1/2 TiSi2(s)", "times": "2", "values": "as above"}]}, "by_thermodynamics": {"about": "Each reactant's most favourable overall reaction by itself or with the film, whatever its rate, among the calculated solids and this network's gases, by rev-vdW-DF2's free energy at 300 °C.", "Ti(N(CH3)2)4": {"reaction": "11/3 TiSi2(s) + Ti(N(CH3)2)4(g) → 22/3 SiC(s) + 2/3 TiC(s) + 4 TiN(s) + 12 H2(g)", "electronic energy, and free energy at 200, 300 and 400 °C with each gas at 1 bar, in eV": {"rev-vdW-DF2": [-8.92, -16.74, -17.83, -18.94], "r²SCAN+rVV10": [-9.59, -17.41, -18.49, -19.6], "optB88-vdW": [-10.24, -18.06, -19.14, -20.25], "RPBE": [-4.33, -12.15, -13.23, -14.34]}, "agreement": "The functionals agree on the sign at 300 °C, where they differ by up to 5.91 eV, or 34% of its mean size."}, "SiH3N(CH3)2": {"reaction": "TiSi2(s) + SiH3N(CH3)2(g) → 2 SiC(s) + TiN(s) + Si(s) + 9/2 H2(g)", "electronic energy, and free energy at 200, 300 and 400 °C with each gas at 1 bar, in eV": {"rev-vdW-DF2": [-2.28, -4.56, -4.89, -5.23], "r²SCAN+rVV10": [-2.39, -4.68, -5.0, -5.34], "optB88-vdW": [-2.63, -4.92, -5.25, -5.58], "RPBE": [-0.94, -3.23, -3.56, -3.9]}, "agreement": "The functionals agree on the sign at 300 °C, where they differ by up to 1.69 eV, or 36% of its mean size."}}, "decomposition_in_the_gas": {"method": "Single points in Gaussian bases in our DFT code, on PBE0-D3(BJ) structures, for the single steps that a search with the learned potential OrbMol-v2 found likeliest. Saddles have transition-state theory's rates, and bonds that break without one a ceiling, from rejoining at every collision. The rates are for 10 Pa of the vapour in 100 Pa of N2, and are forward ones alone, so less is lost where the products rejoin. Surfaces, chains and routes of several steps aren't counted, and can be far faster. Against 5 measured rates of silanes' and aluminium alkyls' eliminations at high pressure, the rates were off by a mean factor of 18.1 in ωB97M-V, 19.8 in PBE0-D3(BJ) and 86.0 in r²SCAN-D4. As free-energy barriers, in ωB97M-V, 8 differences between them of over 0.2 eV (0.68 on average) were 29% off, and 100% had the right sign. So ωB97M-V missed our pass mark (tenfold, with differences under 50% off and 85% right in sign). No transition metal's rate was checked, nor the slowing at low pressure. These rates aren't in the simulation.", "Ti(N(CH3)2)4": {"fastest_at_400_°C": "Ti(N(CH3)2)4 → Ti(CH3NCH2)(N(CH3)2)2 + HN(CH3)2", "log10 of the calculated channels' forward rate per second at 200, 300 and 400 °C": {"ωB97M-V": [-4.0, -1.0, 1.2], "PBE0-D3(BJ)": [-3.4, 0.4, 2.3], "r²SCAN-D4": [-4.3, -0.2, 2.1], "ωB97M(2)": [-3.9, -0.7, 1.4], "CCSD(T)": [-4.5, -0.7, 1.4]}}, "SiH3N(CH3)2": {"fastest_at_400_°C": "SiH3N(CH3)2 → SiHN(CH3)2 + H2", "log10 of the calculated channels' forward rate per second at 200, 300 and 400 °C": {"ωB97M-V": [-14.8, -9.8, -6.3], "PBE0-D3(BJ)": [-13.4, -8.7, -5.3], "r²SCAN-D4": [-12.9, -8.3, -4.9], "ωB97M(2)": [-15.8, -10.6, -7.0], "CCSD(T)": [-15.0, -10.0, -6.5]}}}}, "simulated_growth": {"about": "Simulated every 25 °C. Growth is the metal's atoms a nm² in the last cycle, and counts from 0.15. It's unlimited, as in chemical vapour deposition, if it's over 30 or if a dose of the precursor by itself still deposits over a quarter as much after 200 to 1,900 s of it, on the shared steps, which lack any traps or routes that this cycle's add. That deposit may then still be changing, by tenfold or more. What one reactant deposits otherwise is named at about that share, and etching is a net loss of the metal. Such rates assume an endless supply of gas. Self-limited growth needn't be saturated, since the cycle may clear the residues that stop a reactant by itself. A window is where growth is self-limited, the metal's share of the deposit is within 9 at.% of the film's, the precursor doesn't go on depositing with its residues, and no foreign solid is named. One is named only if it's favoured at the end of every dose (in unlimited growth, of the precursor's), among the elements and the incomplete set of compounds, nearly all binary, that were calculated. The face also has to hold over one atom a nm² of each of its foreign elements, even if only in whole ligands, so a solid may be favoured within a window too. Of several, the one that gains most for each of its atoms is named, though another may be more stable. All four functionals put every checked deposition from a halide, a carbonyl or RuO4 too far uphill, by about half of its enthalpy's mean size, so a lack of growth, or etching, may be false even where they agree.", "doubt": "The precursor's carbon has no sink in the model's main runs, so any that stays shuts the face, and limits the growth by assumption. A lack of deposition by the precursor alone, or a window's upper end, is therefore no sign that it's stable. In the other limit, if its carbon can also become graphite with no barrier, which may be too easy, the precursor alone first goes on depositing at 375 °C in rev-vdW-DF2. Only bare C atoms and chains become graphite, so any other fragments can jam the face, and delay that by over 100 K. Near or below the simulated amounts of Si*, DFT's layers rebuild the face or react, so their saturation is unsure, and a real face may go on reacting.", "rev-vdW-DF2": {"outcomes": {"50 to 175 °C": "no growth of TiSi2, with solid SiC favoured", "200 °C": "no growth of TiSi2, with solid Si3N4 favoured", "225 to 300 °C": "no growth of TiSi2, with solid SiC favoured", "325 to 400 °C": "no growth of TiSi2, with solid Si3N4 favoured", "425 to 650 °C": "no growth of TiSi2, with solid SiC favoured"}, "°C": [100, 150, 200, 250, 300, 350, 400], "Ti in a cycle": [0, 0, 0, 0, 0, 0, 0], "Si in a cycle": [0, 0, 0, 0.0058, 0, 0, 0], "Ti from the precursor alone, with no sink for its carbon": [0, 0, 0, 0.025, 0, 0, 0], "Ti from the precursor alone, if its residues can form solids, and its carbon graphite, with no barrier": [0, 0, 0, 0.028, 0.0065, 0.0081, 30], "still_changing_in_the_last_cycle": "250 °C", "C left in broken ligands by its first dose": [3.7, 11, 11, 11, 11, 13, 13], "at_400_°C_where_the_cycles_give_no_growth": {"left_on_each_nm2": {"Si*": 14, "C2*": 7.5, "N*": 1.1}, "most_limiting_step": "Ti(N(CH3)2)4* → Ti(N(CH3)2)3* + N(CH3)2*, in the dose and purge of Ti(N(CH3)2)4. Its barrier on the bare face is 0.12 eV. Made ten times faster both ways, it raises the growth a few cycles later from 9.1e-05 to 0.00017, the most of 29 tried that pile up no residue. Over the last 20 of 200 more cycles the mean growth is 0.00029 with that haste, and 0.00016 without."}}, "r²SCAN+rVV10": {"outcomes": {"50 °C": "no growth of TiSi2, with solid Si3N4 favoured", "75 to 200 °C": "no growth of TiSi2, with solid SiC favoured", "225 °C": "no growth of TiSi2, with solid Si3N4 favoured", "250 to 275 °C": "no growth of TiSi2, with solid SiC favoured", "300 °C": "no growth of TiSi2, with solid Si3N4 favoured", "325 °C": "no growth of TiSi2, with solid SiC favoured", "350 to 500 °C": "no growth of TiSi2, with solid Si3N4 favoured", "525 to 650 °C": "no growth of TiSi2, with solid SiC favoured"}, "°C": [100, 150, 200, 250, 300, 350, 400], "Ti in a cycle": [0, 0, 0, 0, 0.011, 0, 0], "Si in a cycle": [0, 0, 0, 0, 0.023, 0, 0], "Ti from the precursor alone, with no sink for its carbon": [0, 0, 0, 0, 0.0078, 0.0085, 0], "Ti from the precursor alone, if its residues can form solids, and its carbon graphite, with no barrier": [0, 0, 0, 0, 0.0089, 0.013, 0], "still_changing_in_the_last_cycle": "300 to 325 °C", "C left in broken ligands by its first dose": [3.4, 4.2, 11, 11, 11, 11, 11], "at_400_°C_where_the_cycles_give_no_growth": {"left_on_each_nm2": {"Si*": 12, "C2*": 7.8, "N*": 2.8}, "most_limiting_step": "The face is still slowly filling with C and N, of which the doses remove less than they bring."}}, "optB88-vdW": {"outcomes": {"50 to 200 °C": "no growth of TiSi2, with solid SiC favoured", "225 °C": "no growth of TiSi2, with solid Si3N4 favoured", "250 to 300 °C": "no growth of TiSi2, with solid SiC favoured", "325 to 350 °C": "no growth of TiSi2, with solid Si3N4 favoured", "375 to 650 °C": "no growth of TiSi2, with solid SiC favoured"}, "°C": [100, 150, 200, 250, 300, 350, 400], "Ti in a cycle": [0, 0, 0, 0.011, 0, 0, 0], "Si in a cycle": [0, 0, 0, 0.022, 0, 0, 0.0051], "Ti from the precursor alone, with no sink for its carbon": [0, 0, 0, 0, 0.027, 0, 0], "Ti from the precursor alone, if its residues can form solids, and its carbon graphite, with no barrier": [0, 0, 0, 0.007, 0.02, 0.0053, 11], "still_changing_in_the_last_cycle": "275 °C", "C left in broken ligands by its first dose": [4.3, 11, 11, 11, 11, 11, 14], "at_400_°C_where_the_cycles_give_no_growth": {"left_on_each_nm2": {"Si*": 13, "C2*": 7.5, "N*": 0.95}, "most_limiting_step": "The face is still slowly filling with C, of which the doses remove less than they bring."}}, "RPBE": {"outcomes": {"50 to 150 °C": "no growth of TiSi2, with solid SiC favoured", "175 to 650 °C": "no growth of TiSi2"}, "°C": [100, 150, 200, 250, 300, 350, 400], "Ti in a cycle": [0, 0, 0, 0, 0, 0, 0], "Si in a cycle": [0, 0, 0, 0, 0, 0, 0], "Ti from the precursor alone, with no sink for its carbon": [0, 0, 0, 0, 0, 0, 0], "Ti from the precursor alone, if its residues can form solids, and its carbon graphite, with no barrier": [0, 0, 0, 0, 0, 0, 0], "C left in broken ligands by its first dose": [0, 0, 0, 0, 0, 0, 0], "at_400_°C_where_the_cycles_give_no_growth": {"left_on_each_nm2": {"Si*": 14, "C2*": 0.16}}}, "rev-vdW-DF2, if every adsorbate crowds every other": {"50 to 125 °C": "no growth of TiSi2", "150 to 225 °C": "no growth of TiSi2, with solid SiC favoured", "250 °C": "no growth of TiSi2, with solid Si3N4 favoured", "275 to 300 °C": "no growth of TiSi2", "325 to 350 °C": "no growth of TiSi2, with solid Si3N4 favoured", "375 to 650 °C": "no growth of TiSi2"}}, "one_simulated_cycle": {"about": "Cycle 100 of rev-vdW-DF2's simulation at 400 °C, on each nm². Only the largest amounts are given.", "doses": [{"dose": "Ti(N(CH3)2)4", "gases_given_off_less_taken_up": {}, "left_after_its_purge": {"Si*": 14, "C2*": 7.5, "N*": 1.1}, "change_in_solids": {}}, {"dose": "SiH3N(CH3)2", "gases_given_off_less_taken_up": {}, "left_after_its_purge": {"Si*": 14, "C2*": 7.5, "N*": 1.1}, "change_in_solids": {}}]}, "simulated_window_up_to_400_°C": {"rev-vdW-DF2": "none", "r²SCAN+rVV10": "none", "optB88-vdW": "none", "RPBE": "none", "agreement": "No functional has one.", "rev-vdW-DF2, if every adsorbate crowds every other": "none"}}